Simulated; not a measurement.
{"formula": "KBrF6", "space_group": "R-3m", "property": "spin–orbit splittings at the band edges", "method": {"name": "r²SCAN with spin–orbit coupling", "program": "dft", "known_error": "In our tests on 11 semiconductors with no atom heavier than tellurium, r²SCAN's split-off energies were typically 5% under the measured ones (in Carrier and Wei, arXiv:cond-mat/0403409), while its gaps are usually too narrow, and its spin splittings have had only one test against measurement (Sakano et al., arXiv:1205.3005)."}, "notes": ["The bands, and so the gap, were made self-consistent with spin–orbit coupling, with no atom moved.", "The crystal has an inversion, which with time reversal keeps every level twofold, so no band's spins are split.", "Coordinates of k are in the reciprocal axes of the conventional cell.", "The remaining notes are on the crystal's structure and ground state.", "The gap of a halide in r²SCAN is typically 25 to 35% too narrow, by our tests."], "structure": {"cell": {"a": 7.581, "c": 7.284}, "sites": [["K", "3a", 0, 0, 0], ["Br", "3b", 0, 0, 0.5], ["F", "18h", 0.1149, 0.8851, 0.6538]], "relaxed_in": "r²SCAN", "starting_structure": "a calculated one from the Materials Cloud three-dimensional crystals database, as copied in the data set Massive Atomic Diversity"}, "values": {"r²SCAN_gap_without_the_coupling_eV": 4.09, "r²SCAN_gap_with_the_coupling_eV": 3.88, "valence_top_at": "near k = (0, 0, 0.84)", "conduction_bottom_at": "near k = (0, 0, 0.72)", "valence_spin_splitting_meV": 0, "valence_spin_splitting_coefficient_α_eV_Å": 0, "conduction_spin_splitting_meV": 0, "conduction_spin_splitting_coefficient_α_eV_Å": 0}, "ground_state": {"method": "r²SCAN", "program": "dft", "energy_above_hull_meV_per_atom": 0, "magnetic_order": "none"}, "notes_on_the_results": {"notes": ["Without the coupling, the conduction edge at the zone-boundary point k = (0.5, 0.5, 0) has three levels within 551 meV. With it, the second pair of levels there lies 452 meV higher than the first, and the third 750 meV higher. The closest fit to one threefold level has a split-off energy of 446 meV. That doesn't count as a value, since levels so far apart may be unrelated, and fit by chance.", "Without the coupling, the valence edge isn't a threefold level that lies clear of the other bands, so it gets no split-off energy."]}, "run_times": {"this_property": ["r²SCAN+SOC single point with band energies (8 atoms, 100 k-points, with a search for the band edges over many further k-points): 9 s on 16 vCPUs (AMD EPYC)."]}}